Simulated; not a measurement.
{"formula": "FeNi2ZnC", "space_group": "P4/mmm", "property": "orbital make-up of the electronic states", "method": {"name": "r²SCAN, with Löwdin's projections of the states", "program": "our DFT code", "known_error": "In our tests on 61 crystals, our DFT code and VASP agreed within 0.05 eV on a centre and 1 point on a share nine times in ten, but another choice of orbitals often changes a share by 10 to 60% of itself, and typically moves a centre by 0.1 eV, or by 0.3 for an early metal's d and 0.7 for a metal's p."}, "notes": ["Our DFT code projects the states on free atoms' orbitals, made orthogonal by Löwdin's method, and our own script averages over energy, so counts and shares are approximate.", "A shell's centre is the mean energy of the middle 80% of its filled states, over all its element's atoms, and its marks are the means around their 10% and 90% points. Its count includes its share of the bonds, so a formally empty shell has one too.", "In our tests against measurement (in arXiv:1505.05245 and arXiv:2007.11150), r²SCAN put the d states of Zn and Cd 1.6 to 3.2 eV too high.", "Energies are from the Fermi level, and states are counted down to −12 eV, or −17 for Zn 3d and C 2p. A shell may have gaps between its marks, so its centre is a mean and needn't be a level. Weight in a distant band can pull a mark far out, and the centre too.", "Densities of states are of both spins, and are converged to about 5%, except beside narrow peaks and in dips. Those at the Fermi level are averaged over about 0.1 eV, so beside a steep edge they take in its tail.", "The rest of the states lies in shells that aren't named, such as most elements' outer s, or in no orbital, as between the atoms. Most metals' empty p shells aren't projected on, so their neighbours' counts and shares take in part of that weight.", "The remaining notes are on the crystal's structure and ground state.", "r²SCAN puts the magnetic metals Cr, Fe and Co too low in energy beside many of their compounds, so one that has been made can seem unstable, most of all where that element is among its competing phases.", "r²SCAN can give a metal moments that are too large, or that the real one lacks, and can choose the wrong order."], "values": {"filled_shells": {"Fe 3d": {"electrons_per_atom": 6.7, "centre_eV": -2.71, "lower_mark_eV": -5.5, "upper_mark_eV": -0.7}, "Ni 3d": {"electrons_per_atom": 8.8, "centre_eV": -2.13, "lower_mark_eV": -4.6, "upper_mark_eV": -0.8}, "Zn 3d": {"electrons_per_atom": 10.0, "centre_eV": -7.26, "lower_mark_eV": -7.6, "upper_mark_eV": -6.8}, "C 2p": {"electrons_per_atom": 3.6, "centre_eV": -5.66, "lower_mark_eV": -7.7, "upper_mark_eV": -2.3}}, "states_at_the_fermi_level_per_eV_per_atom": 0.35, "mean_states_per_eV_per_atom_in_ranges_from_the_fermi_level": {"−1.5 to 0 eV": 1.08, "−0.3 to 0 eV": 0.66, "0 to 0.3 eV": 0.28, "0 to 1.5 eV": 0.48}, "shares_at_the_fermi_level_percent": {"Ni 3d": 56, "Fe 3d": 17, "C 2p": 14, "the rest": 12}, "states_at_the_fermi_level_per_eV_per_atom_of_its_element": {"Fe 3d": 0.3, "Ni 3d": 0.49, "Zn 3d": 0.004, "C 2p": 0.24}}, "structure": {"cell": {"a": 3.752, "c": 3.781}, "sites": [["Fe", "1a", 0, 0, 0], ["Ni", "2e", 0, 0.5, 0.5], ["Zn", "1c", 0.5, 0.5, 0], ["C", "1b", 0, 0, 0.5]], "relaxed_in": "r²SCAN", "starting_structure": "a calculated one from the Alexandria database"}, "ground_state": {"method": "r²SCAN", "program": "our DFT code", "energy_above_hull_meV_per_atom": 147, "magnetic_order": "antiferromagnetic"}, "notes_on_the_results": {"notes": ["Within 1.5 eV of the Fermi level the density of states, per eV and atom and averaged over about 0.1 eV, is highest (2.23) at −1.35 eV. It stays above half of that from −2.18 to −1.07 eV, which reaches beyond those 1.5 eV. Within 1.5 eV of the Fermi level it is lowest (0.26) at the upper end of that range."]}, "run_times": {"this_property": ["Our DFT code, r²SCAN single point with density of states (10 atoms, 441 k-points, 2,873-point k-mesh for the density of states, spin-polarised): 16 s on 16 vCPUs (AMD EPYC)."]}}